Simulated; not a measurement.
{"material": "amorphous Ba₀.₉Al₀.₁O₁.₀₅ on 4H-SiC", "family": "amorphous insulators on GaN and silicon carbide", "design": {"channel": "4H-SiC", "host": "Ba", "guest": "Al", "share": 0.1, "nitrogen": 0}, "what": "one periodic stack of amorphous Ba₀.₉Al₀.₁O₁.₀₅ and 4H-SiC(0001), with two interfaces", "formula": "Al4Ba37C120H24O55Si120", "method": "Quenched from the melt with the learned potential PET-MAD, and partly relaxed in r²SCAN with the channel's inner planes held. The barriers use this stack's line-up, HSE06 edges for the channel, and dielectric-dependent PBE0 edges for the vibrating glass. The channel is two mirrored halves, whose backs are capped with hydrogen and face each other across a gap.", "check_against_measurements": {"summary": "Barriers for holes were compared with 18 photoemission values from three groups, mostly of simple oxides on GaN. A change of insulator within one group's values was 0.63 eV off, against 1.03 eV for predicting no change, but among the metal oxides alone it was hardly better than predicting no change. Barriers for electrons failed the same check (1.6 eV off, no better than no change), and oxynitrides, the interface's own dipole and the other properties are unchecked.", "properties": {"barrier for holes": {"bar": "missed, with an error in a change of 0.63 eV, where 0.5 was allowed and predicting no change gives 1.03", "least_change_taken_as_resolved": "0.65 eV"}}, "failed": {"barrier for electrons": "an error in a change of 1.63 eV, against a bar of 0.50 and 1.60 for predicting no change"}}, "known_limit": "Against 12 measured cases on GaN and SiC, ten of this method's conduction edges were within about 0.8 eV, as often high as low. MgO's was about 3 eV too low, and that of an oxide of Al and Ti 1.5 eV too high. So a change in the barrier for electrons between insulators was no better than predicting none.", "caveats": ["By our own rule, a cell is partly crystallised if its cations' strongest Bragg peak is over half a perfect crystal's. Glassy ones have 0.15 to 0.4 of it, and some lie between.", "The hybrid's gaps of these glasses can miss those of real films by about 2 eV either way. Silica's is 9.9 eV against a measured 8.9 (Afanas'ev and Stesmans, 2000), and MgO's barriers on GaN are 2.3 eV for holes and 0.1 for electrons, against a measured 1.2 and 2.8 (Supardan and colleagues, 2019)."], "quench_ps": 13.8, "partly_crystallised": false, "strongest_bragg_peak_of_the_cations": 0.251, "barriers_ev": {"electrons": -0.216, "holes": 1.191}, "r2scan_gap_at_one_k_point_ev": 1.041, "largest_force_left_ev_angstrom": 0.225, "structure_from_learned_potential": {"lattice_angstrom": [[9.228, 5.328, 0.0], [-9.228, 5.328, 0.0], [0.0, 0.0, 54.137]], "sites_fractional": [["Si", 0.0058, 0.5038, 0.5086], ["Si", 0.1639, 0.8334, 0.5086], ["Si", 0.9991, 0.002, 0.507], ["Si", 0.1655, 0.3312, 0.5081], ["Si", 0.3457, 0.6666, 0.5074], ["Si", 0.3305, 0.1652, 0.5087], ["Si", 0.4953, 0.4979, 0.4958], ["Si", 0.6645, 0.8363, 0.4968], ["Si", 0.4979, 1.0, 0.5071], ["Si", 0.6709, 0.3452, 0.5073], ["Si", 0.8278, 0.6736, 0.5072], ["Si", 0.8296, 0.1717, 0.5084], ["C", 0.1745, 0.6695, 0.4966], ["C", 0.3312, 0.0006, 0.4957], ["C", 0.1665, 0.1669, 0.4954], ["C", 0.3286, 0.4973, 0.4934], ["C", 0.4985, 0.8356, 0.4932], ["C", 0.4984, 0.3321, 0.4945], ["C", 0.6629, 0.6671, 0.4925], ["C", 0.8324, 0.0035, 0.4947], ["C", 0.6647, 0.1716, 0.4957], ["C", 0.8382, 0.5088, 0.4956], ["C", 0.9977, 0.8347, 0.4953], ["C", 0.9995, 0.3336, 0.4958], ["Si", 0.1678, 0.6673, 0.4609], ["Si", 0.3321, 0.0, 0.4606], ["Si", 0.1667, 0.1661, 0.4605], ["Si", 0.3302, 0.499, 0.4586], ["Si", 0.4982, 0.834, 0.4585], ["Si", 0.4992, 0.3309, 0.459], ["Si", 0.6674, 0.6668, 0.4575], ["Si", 0.8345, 0.0023, 0.4591], ["Si", 0.6669, 0.1684, 0.4605], ["Si", 0.8356, 0.5018, 0.4605], ["Si", 0.0008, 0.8334, 0.4604], ["Si", 0.9994, 0.3333, 0.4607], ["C", 0.1667, 0.5, 0.4482], ["C", 0.3333, 0.8333, 0.4482], ["C", 0.1667, 1.0, 0.4482], ["C", 0.3333, 0.3333, 0.4482], ["C", 0.5, 0.6667, 0.4482], ["C", 0.5, 0.1667, 0.4482], ["C", 0.6667, 0.5, 0.4482], ["C", 0.8333, 0.8333, 0.4482], ["C", 0.6667, 1.0, 0.4482], ["C", 0.8333, 0.3333, 0.4482], ["C", 0.0, 0.6667, 0.4482], ["C", 0.0, 0.1667, 0.4482], ["Si", 0.1667, 0.5, 0.4132], ["Si", 0.3333, 0.8333, 0.4132], ["Si", 0.1667, 1.0, 0.4132], ["Si", 0.3333, 0.3333, 0.4132], ["Si", 0.5, 0.6667, 0.4132], ["Si", 0.5, 0.1667, 0.4132], ["Si", 0.6667, 0.5, 0.4132], ["Si", 0.8333, 0.8333, 0.4132], ["Si", 0.6667, 1.0, 0.4132], ["Si", 0.8333, 0.3333, 0.4132], ["Si", 0.0, 0.6667, 0.4132], ["Si", 0.0, 0.1667, 0.4132], ["C", 0.1667, 0.6667, 0.4015], ["C", 0.3333, 0.0, 0.4015], ["C", 0.1667, 0.1667, 0.4015], ["C", 0.3333, 0.5, 0.4015], ["C", 0.5, 0.8333, 0.4015], ["C", 0.5, 0.3333, 0.4015], ["C", 0.6667, 0.6667, 0.4015], ["C", 0.8333, 0.0, 0.4015], ["C", 0.6667, 0.1667, 0.4015], ["C", 0.8333, 0.5, 0.4015], ["C", 0.0, 0.8333, 0.4015], ["C", 0.0, 0.3333, 0.4015], ["Si", 0.1667, 0.6667, 0.3667], ["Si", 0.3333, 0.0, 0.3667], ["Si", 0.1667, 0.1667, 0.3667], ["Si", 0.3333, 0.5, 0.3667], ["Si", 0.5, 0.8333, 0.3667], ["Si", 0.5, 0.3333, 0.3667], ["Si", 0.6667, 0.6667, 0.3667], ["Si", 0.8333, 0.0, 0.3667], ["Si", 0.6667, 0.1667, 0.3667], ["Si", 0.8333, 0.5, 0.3667], ["Si", 0.0, 0.8333, 0.3667], ["Si", 0.0, 0.3333, 0.3667], ["C", 1.0, 0.5, 0.3551], ["C", 0.1667, 0.8333, 0.3551], ["C", 0.0, 0.0, 0.3551], ["C", 0.1667, 0.3333, 0.3551], ["C", 0.3333, 0.6667, 0.3551], ["C", 0.3333, 0.1667, 0.3551], ["C", 0.5, 0.5, 0.3551], ["C", 0.6667, 0.8333, 0.3551], ["C", 0.5, 1.0, 0.3551], ["C", 0.6667, 0.3333, 0.3551], ["C", 0.8333, 0.6667, 0.3551], ["C", 0.8333, 0.1667, 0.3551], ["Si", 1.0, 0.5, 0.3202], ["Si", 0.1667, 0.8333, 0.3202], ["Si", 0.0, 0.0, 0.3202], ["Si", 0.1667, 0.3333, 0.3202], ["Si", 0.3333, 0.6667, 0.3202], ["Si", 0.3333, 0.1667, 0.3202], ["Si", 0.5, 0.5, 0.3202], ["Si", 0.6667, 0.8333, 0.3202], ["Si", 0.5, 1.0, 0.3202], ["Si", 0.6667, 0.3333, 0.3202], ["Si", 0.8333, 0.6667, 0.3202], ["Si", 0.8333, 0.1667, 0.3202], ["C", 0.1667, 0.6667, 0.3085], ["C", 0.3333, 0.0, 0.3085], ["C", 0.1667, 0.1667, 0.3085], ["C", 0.3333, 0.5, 0.3085], ["C", 0.5, 0.8333, 0.3085], ["C", 0.5, 0.3333, 0.3085], ["C", 0.6667, 0.6667, 0.3085], ["C", 0.8333, 0.0, 0.3085], ["C", 0.6667, 0.1667, 0.3085], ["C", 0.8333, 0.5, 0.3085], ["C", 0.0, 0.8333, 0.3085], ["C", 0.0, 0.3333, 0.3085], ["H", 0.1667, 0.6667, 0.2888], ["H", 0.3333, 0.0, 0.2888], ["H", 0.1667, 0.1667, 0.2888], ["H", 0.3333, 0.5, 0.2888], ["H", 0.5, 0.8333, 0.2888], ["H", 0.5, 0.3333, 0.2888], ["H", 0.6667, 0.6667, 0.2888], ["H", 0.8333, 0.0, 0.2888], ["H", 0.6667, 0.1667, 0.2888], ["H", 0.8333, 0.5, 0.2888], ["H", 0.0, 0.8333, 0.2888], ["H", 0.0, 0.3333, 0.2888], ["Si", 0.0061, 0.5024, 0.9983], ["Si", 0.1689, 0.8353, 0.9975], ["Si", 0.9931, 0.9913, 0.998], ["Si", 0.1646, 0.3306, 0.008], ["Si", 0.3337, 0.6711, 0.9984], ["Si", 0.3361, 0.1685, 0.9963], ["Si", 0.4969, 0.497, 0.9988], ["Si", 0.667, 0.834, 0.0094], ["Si", 0.511, 0.0047, 0.9975], ["Si", 0.6733, 0.3348, 0.9972], ["Si", 0.8317, 0.6671, 0.9978], ["Si", 0.839, 0.1676, 0.9995], ["C", 0.1695, 0.6694, 0.011], ["C", 0.3388, 0.0032, 0.0093], ["C", 0.1651, 0.162, 0.0103], ["C", 0.3322, 0.501, 0.0114], ["C", 0.4993, 0.834, 0.012], ["C", 0.502, 0.3332, 0.0101], ["C", 0.6643, 0.6642, 0.0118], ["C", 0.835, 0.0002, 0.0126], ["C", 0.6724, 0.1692, 0.0109], ["C", 0.837, 0.5022, 0.0102], ["C", 0.9999, 0.8317, 0.0108], ["C", 0.0004, 0.3349, 0.0127], ["Si", 0.1666, 0.6675, 0.0457], ["Si", 0.335, 0.0014, 0.045], ["Si", 0.1669, 0.1643, 0.0465], ["Si", 0.3335, 0.5009, 0.0469], ["Si", 0.4982, 0.8341, 0.0472], ["Si", 0.5005, 0.3324, 0.0453], ["Si", 0.6668, 0.6646, 0.0471], ["Si", 0.8346, 0.001, 0.0474], ["Si", 0.6671, 0.1676, 0.0457], ["Si", 0.8345, 0.5008, 0.0454], ["Si", 0.0002, 0.8323, 0.0456], ["Si", 0.9989, 0.3344, 0.0473], ["C", 0.1667, 0.5, 0.058], ["C", 0.3333, 0.8333, 0.058], ["C", 0.1667, 1.0, 0.058], ["C", 0.3333, 0.3333, 0.058], ["C", 0.5, 0.6667, 0.058], ["C", 0.5, 0.1667, 0.058], ["C", 0.6667, 0.5, 0.058], ["C", 0.8333, 0.8333, 0.058], ["C", 0.6667, 1.0, 0.058], ["C", 0.8333, 0.3333, 0.058], ["C", 0.0, 0.6667, 0.058], ["C", 0.0, 0.1667, 0.058], ["Si", 0.1667, 0.5, 0.093], ["Si", 0.3333, 0.8333, 0.093], ["Si", 0.1667, 1.0, 0.093], ["Si", 0.3333, 0.3333, 0.093], ["Si", 0.5, 0.6667, 0.093], ["Si", 0.5, 0.1667, 0.093], ["Si", 0.6667, 0.5, 0.093], ["Si", 0.8333, 0.8333, 0.093], ["Si", 0.6667, 1.0, 0.093], ["Si", 0.8333, 0.3333, 0.093], ["Si", 0.0, 0.6667, 0.093], ["Si", 0.0, 0.1667, 0.093], ["C", 0.1667, 0.6667, 0.1047], ["C", 0.3333, 0.0, 0.1047], ["C", 0.1667, 0.1667, 0.1047], ["C", 0.3333, 0.5, 0.1047], ["C", 0.5, 0.8333, 0.1047], ["C", 0.5, 0.3333, 0.1047], ["C", 0.6667, 0.6667, 0.1047], ["C", 0.8333, 0.0, 0.1047], ["C", 0.6667, 0.1667, 0.1047], ["C", 0.8333, 0.5, 0.1047], ["C", 0.0, 0.8333, 0.1047], ["C", 0.0, 0.3333, 0.1047], ["Si", 0.1667, 0.6667, 0.1395], ["Si", 0.3333, 0.0, 0.1395], ["Si", 0.1667, 0.1667, 0.1395], ["Si", 0.3333, 0.5, 0.1395], ["Si", 0.5, 0.8333, 0.1395], ["Si", 0.5, 0.3333, 0.1395], ["Si", 0.6667, 0.6667, 0.1395], ["Si", 0.8333, 0.0, 0.1395], ["Si", 0.6667, 0.1667, 0.1395], ["Si", 0.8333, 0.5, 0.1395], ["Si", 0.0, 0.8333, 0.1395], ["Si", 0.0, 0.3333, 0.1395], ["C", 1.0, 0.5, 0.1511], ["C", 0.1667, 0.8333, 0.1511], ["C", 0.0, 0.0, 0.1511], ["C", 0.1667, 0.3333, 0.1511], ["C", 0.3333, 0.6667, 0.1511], ["C", 0.3333, 0.1667, 0.1511], ["C", 0.5, 0.5, 0.1511], ["C", 0.6667, 0.8333, 0.1511], ["C", 0.5, 1.0, 0.1511], ["C", 0.6667, 0.3333, 0.1511], ["C", 0.8333, 0.6667, 0.1511], ["C", 0.8333, 0.1667, 0.1511], ["Si", 1.0, 0.5, 0.186], ["Si", 0.1667, 0.8333, 0.186], ["Si", 0.0, 0.0, 0.186], ["Si", 0.1667, 0.3333, 0.186], ["Si", 0.3333, 0.6667, 0.186], ["Si", 0.3333, 0.1667, 0.186], ["Si", 0.5, 0.5, 0.186], ["Si", 0.6667, 0.8333, 0.186], ["Si", 0.5, 1.0, 0.186], ["Si", 0.6667, 0.3333, 0.186], ["Si", 0.8333, 0.6667, 0.186], ["Si", 0.8333, 0.1667, 0.186], ["C", 0.1667, 0.6667, 0.1977], ["C", 0.3333, 0.0, 0.1977], ["C", 0.1667, 0.1667, 0.1977], ["C", 0.3333, 0.5, 0.1977], ["C", 0.5, 0.8333, 0.1977], ["C", 0.5, 0.3333, 0.1977], ["C", 0.6667, 0.6667, 0.1977], ["C", 0.8333, 0.0, 0.1977], ["C", 0.6667, 0.1667, 0.1977], ["C", 0.8333, 0.5, 0.1977], ["C", 0.0, 0.8333, 0.1977], ["C", 0.0, 0.3333, 0.1977], ["H", 0.1667, 0.6667, 0.2175], ["H", 0.3333, 0.0, 0.2175], ["H", 0.1667, 0.1667, 0.2175], ["H", 0.3333, 0.5, 0.2175], ["H", 0.5, 0.8333, 0.2175], ["H", 0.5, 0.3333, 0.2175], ["H", 0.6667, 0.6667, 0.2175], ["H", 0.8333, 0.0, 0.2175], ["H", 0.6667, 0.1667, 0.2175], ["H", 0.8333, 0.5, 0.2175], ["H", 0.0, 0.8333, 0.2175], ["H", 0.0, 0.3333, 0.2175], ["O", 0.2915, 0.6267, 0.6124], ["Ba", 0.0107, 0.321, 0.572], ["Ba", 0.4976, 0.3259, 0.6911], ["Ba", 0.3634, 0.3681, 0.631], ["O", 0.8797, 0.2762, 0.8496], ["O", 0.733, 0.8427, 0.6964], ["Ba", 0.6136, 0.7677, 0.9504], ["O", 0.5559, 0.9273, 0.6492], ["Ba", 0.51, 0.6827, 0.7301], ["O", 0.5372, 0.9949, 0.9685], ["O", 0.6961, 0.0607, 0.7463], ["O", 0.2116, 0.4145, 0.6625], ["O", 0.6644, 0.3736, 0.5361], ["O", 0.6797, 0.3324, 0.9676], ["Ba", 0.7702, 0.1933, 0.9338], ["Ba", 0.5521, 0.7097, 0.8826], ["Ba", 0.839, 0.1998, 0.8036], ["O", 0.5558, 0.5032, 0.5961], ["Ba", 0.7422, 0.1775, 0.6247], ["O", 0.6238, 0.9889, 0.82], ["O", 0.1308, 0.8656, 0.9144], ["Ba", 0.8783, 0.5824, 0.567], ["Ba", 0.8808, 0.972, 0.7455], ["Ba", 0.8922, 0.463, 0.681], ["O", 0.9211, 0.1951, 0.6594], ["Ba", 0.0908, 0.395, 0.8724], ["O", 0.5833, 0.5911, 0.6607], ["O", 0.0138, 0.5054, 0.5383], ["Ba", 0.3025, 0.7609, 0.5683], ["Al", 0.7353, 0.6947, 0.6814], ["O", 0.3938, 0.8596, 0.7062], ["O", 0.1664, 0.8336, 0.9679], ["Al", 0.1411, 0.6364, 0.6245], ["O", 0.3509, 0.6794, 0.9689], ["Al", 0.0634, 0.3398, 0.6422], ["Ba", 0.118, 0.4602, 0.754], ["O", 0.8038, 0.6657, 0.9686], ["Ba", 0.7406, 0.5297, 0.7497], ["O", 0.1952, 0.7409, 0.6524], ["Ba", 0.2819, 0.2227, 0.7575], ["O", 0.6916, 0.7294, 0.7648], ["Ba", 0.7219, 0.9034, 0.556], ["Ba", 0.4183, 0.961, 0.7464], ["O", 0.9128, 0.3058, 0.717], ["O", 0.9811, 0.0057, 0.5364], ["Ba", 0.3686, 0.9734, 0.6326], ["O", 0.8584, 0.9143, 0.5941], ["Ba", 0.5354, 0.7627, 0.7983], ["Ba", 0.6746, 0.0466, 0.6895], ["O", 0.0002, 0.4611, 0.6346], ["O", 0.0234, 0.4922, 0.969], ["Al", 0.7686, 0.2472, 0.7394], ["Ba", 0.5271, 0.3609, 0.9355], ["O", 0.5302, 0.9564, 0.5929], ["O", 0.9704, 0.9766, 0.9691], ["Ba", 0.2116, 0.4334, 0.9476], ["O", 0.3419, 0.1766, 0.5385], ["O", 0.4015, 0.6631, 0.5352], ["O", 0.6227, 0.9124, 0.9063], ["Ba", 0.9713, 0.9904, 0.6384], ["O", 0.4955, 0.972, 0.5361], ["O", 0.5552, 0.1823, 0.9071], ["Ba", 0.1489, 0.8838, 0.6889], ["O", 0.7292, 0.5705, 0.7045], ["O", 0.2422, 0.1033, 0.659], ["O", 0.7842, 0.6891, 0.5352], ["O", 0.3619, 0.717, 0.7643], ["O", 0.8745, 0.1698, 0.9712], ["O", 0.8199, 0.1607, 0.538], ["Ba", 0.1106, 0.0542, 0.9323], ["O", 0.0605, 0.2147, 0.7704], ["Ba", 0.3812, 0.6834, 0.6718], ["O", 0.0955, 0.2588, 0.6163], ["Ba", 0.6409, 0.1065, 0.868], ["O", 0.0326, 0.3076, 0.912], ["Ba", 0.1069, 0.235, 0.6975], ["O", 0.62, 0.2621, 0.7269], ["O", 0.4843, 0.5055, 0.9696], ["O", 0.6604, 0.3107, 0.6566], ["Ba", 0.7653, 0.5416, 0.627], ["Ba", 0.1086, 0.9856, 0.5705], ["O", 0.8444, 0.3699, 0.7647], ["Ba", 0.3771, 0.9291, 0.9303], ["O", 0.1505, 0.8328, 0.5384], ["Ba", 0.5649, 0.1735, 0.5667], ["O", 0.3239, 0.4119, 0.7264], ["O", 0.8937, 0.7438, 0.6636], ["O", 0.0909, 0.7274, 0.6019], ["O", 0.7912, 0.349, 0.5896], ["Ba", 0.9761, 0.6506, 0.9394], ["O", 0.1518, 0.0416, 0.7264], ["Ba", 0.5721, 0.7655, 0.6156], ["Ba", 0.4674, 0.4609, 0.5537], ["O", 0.3241, 0.176, 0.9664], ["O", 0.1894, 0.3462, 0.5374], ["O", 0.4625, 0.5652, 0.9168]]}, "structure_after_r2scan": {"lattice_angstrom": [[9.228, 5.328, 0.0], [-9.228, 5.328, 0.0], [0.0, 0.0, 54.137]], "sites_fractional": [["Si", 0.0049, 0.5027, 0.5092], ["Si", 0.1637, 0.8335, 0.509], ["Si", 0.9982, 0.0006, 0.5068], ["Si", 0.1653, 0.3299, 0.5083], ["Si", 0.3451, 0.6656, 0.5076], ["Si", 0.3302, 0.1641, 0.5085], ["Si", 0.4959, 0.4981, 0.497], ["Si", 0.6644, 0.8353, 0.4973], ["Si", 0.4973, 0.9985, 0.5073], ["Si", 0.6696, 0.3419, 0.5077], ["Si", 0.8278, 0.6713, 0.5073], ["Si", 0.8294, 0.1704, 0.5086], ["C", 0.1734, 0.6688, 0.497], ["C", 0.331, 0.9995, 0.4958], ["C", 0.1659, 0.1658, 0.4954], ["C", 0.3286, 0.4964, 0.4937], ["C", 0.4985, 0.8345, 0.4934], ["C", 0.4985, 0.332, 0.4947], ["C", 0.6634, 0.6666, 0.4925], ["C", 0.8322, 0.003, 0.4946], ["C", 0.6642, 0.1699, 0.4959], ["C", 0.8371, 0.5063, 0.496], ["C", 0.9975, 0.8334, 0.4954], ["C", 0.9994, 0.3332, 0.4962], ["Si", 0.1679, 0.6672, 0.4612], ["Si", 0.3321, 0.9998, 0.4608], ["Si", 0.1665, 0.1658, 0.4605], ["Si", 0.3303, 0.4985, 0.4588], ["Si", 0.4984, 0.8339, 0.4587], ["Si", 0.499, 0.3311, 0.4592], ["Si", 0.6672, 0.6665, 0.4576], ["Si", 0.834, 0.0021, 0.4592], ["Si", 0.6668, 0.1682, 0.4607], ["Si", 0.8356, 0.5014, 0.4608], ["Si", 0.0008, 0.833, 0.4605], ["Si", 0.9993, 0.3332, 0.461], ["C", 0.1667, 0.5, 0.4482], ["C", 0.3333, 0.8333, 0.4482], ["C", 0.1667, 1.0, 0.4482], ["C", 0.3333, 0.3333, 0.4482], ["C", 0.5, 0.6667, 0.4482], ["C", 0.5, 0.1667, 0.4482], ["C", 0.6667, 0.5, 0.4482], ["C", 0.8333, 0.8333, 0.4482], ["C", 0.6667, 1.0, 0.4482], ["C", 0.8333, 0.3333, 0.4482], ["C", 0.0, 0.6667, 0.4482], ["C", 0.0, 0.1667, 0.4482], ["Si", 0.1667, 0.5, 0.4132], ["Si", 0.3333, 0.8333, 0.4132], ["Si", 0.1667, 1.0, 0.4132], ["Si", 0.3333, 0.3333, 0.4132], ["Si", 0.5, 0.6667, 0.4132], ["Si", 0.5, 0.1667, 0.4132], ["Si", 0.6667, 0.5, 0.4132], ["Si", 0.8333, 0.8333, 0.4132], ["Si", 0.6667, 1.0, 0.4132], ["Si", 0.8333, 0.3333, 0.4132], ["Si", 0.0, 0.6667, 0.4132], ["Si", 0.0, 0.1667, 0.4132], ["C", 0.1667, 0.6667, 0.4015], ["C", 0.3333, 0.0, 0.4015], ["C", 0.1667, 0.1667, 0.4015], ["C", 0.3333, 0.5, 0.4015], ["C", 0.5, 0.8333, 0.4015], ["C", 0.5, 0.3333, 0.4015], ["C", 0.6667, 0.6667, 0.4015], ["C", 0.8333, 0.0, 0.4015], ["C", 0.6667, 0.1667, 0.4015], ["C", 0.8333, 0.5, 0.4015], ["C", 0.0, 0.8333, 0.4015], ["C", 0.0, 0.3333, 0.4015], ["Si", 0.1667, 0.6667, 0.3667], ["Si", 0.3333, 0.0, 0.3667], ["Si", 0.1667, 0.1667, 0.3667], ["Si", 0.3333, 0.5, 0.3667], ["Si", 0.5, 0.8333, 0.3667], ["Si", 0.5, 0.3333, 0.3667], ["Si", 0.6667, 0.6667, 0.3667], ["Si", 0.8333, 0.0, 0.3667], ["Si", 0.6667, 0.1667, 0.3667], ["Si", 0.8333, 0.5, 0.3667], ["Si", 0.0, 0.8333, 0.3667], ["Si", 0.0, 0.3333, 0.3667], ["C", 1.0, 0.5, 0.3551], ["C", 0.1667, 0.8333, 0.3551], ["C", 0.0, 0.0, 0.3551], ["C", 0.1667, 0.3333, 0.3551], ["C", 0.3333, 0.6667, 0.3551], ["C", 0.3333, 0.1667, 0.3551], ["C", 0.5, 0.5, 0.3551], ["C", 0.6667, 0.8333, 0.3551], ["C", 0.5, 1.0, 0.3551], ["C", 0.6667, 0.3333, 0.3551], ["C", 0.8333, 0.6667, 0.3551], ["C", 0.8333, 0.1667, 0.3551], ["Si", 1.0, 0.5, 0.3202], ["Si", 0.1667, 0.8333, 0.3202], ["Si", 0.0, 0.0, 0.3202], ["Si", 0.1667, 0.3333, 0.3202], ["Si", 0.3333, 0.6667, 0.3202], ["Si", 0.3333, 0.1667, 0.3202], ["Si", 0.5, 0.5, 0.3202], ["Si", 0.6667, 0.8333, 0.3202], ["Si", 0.5, 1.0, 0.3202], ["Si", 0.6667, 0.3333, 0.3202], ["Si", 0.8333, 0.6667, 0.3202], ["Si", 0.8333, 0.1667, 0.3202], ["C", 0.1667, 0.6667, 0.3085], ["C", 0.3333, 0.0, 0.3085], ["C", 0.1667, 0.1667, 0.3085], ["C", 0.3333, 0.5, 0.3085], ["C", 0.5, 0.8333, 0.3085], ["C", 0.5, 0.3333, 0.3085], ["C", 0.6667, 0.6667, 0.3085], ["C", 0.8333, 0.0, 0.3085], ["C", 0.6667, 0.1667, 0.3085], ["C", 0.8333, 0.5, 0.3085], ["C", 0.0, 0.8333, 0.3085], ["C", 0.0, 0.3333, 0.3085], ["H", 0.1667, 0.6667, 0.2888], ["H", 0.3333, 0.0, 0.2888], ["H", 0.1667, 0.1667, 0.2888], ["H", 0.3333, 0.5, 0.2888], ["H", 0.5, 0.8333, 0.2888], ["H", 0.5, 0.3333, 0.2888], ["H", 0.6667, 0.6667, 0.2888], ["H", 0.8333, 0.0, 0.2888], ["H", 0.6667, 0.1667, 0.2888], ["H", 0.8333, 0.5, 0.2888], ["H", 0.0, 0.8333, 0.2888], ["H", 0.0, 0.3333, 0.2888], ["Si", 0.0047, 0.5032, 0.9999], ["Si", 0.1668, 0.8334, 0.9974], ["Si", 0.9952, 0.9955, 0.9984], ["Si", 0.1661, 0.3312, 0.0089], ["Si", 0.3318, 0.6663, 0.998], ["Si", 0.3339, 0.1668, 0.9976], ["Si", 0.4949, 0.4934, 0.999], ["Si", 0.6664, 0.8341, 0.008], ["Si", 0.5063, 0.0024, 0.9976], ["Si", 0.6711, 0.3343, 0.9972], ["Si", 0.8331, 0.6688, 0.9979], ["Si", 0.8384, 0.1694, 0.9995], ["C", 0.1698, 0.6697, 0.0111], ["C", 0.336, 0.0008, 0.0096], ["C", 0.165, 0.1627, 0.0113], ["C", 0.3331, 0.5005, 0.0119], ["C", 0.4978, 0.8323, 0.0114], ["C", 0.5014, 0.3317, 0.0105], ["C", 0.6638, 0.6641, 0.0113], ["C", 0.8341, 0.0009, 0.0122], ["C", 0.6703, 0.1683, 0.0106], ["C", 0.835, 0.5021, 0.0104], ["C", 0.0001, 0.8332, 0.0107], ["C", 0.0006, 0.3348, 0.013], ["Si", 0.1672, 0.6679, 0.0458], ["Si", 0.3344, 0.0006, 0.045], ["Si", 0.1667, 0.1644, 0.0468], ["Si", 0.3338, 0.501, 0.0471], ["Si", 0.4982, 0.8334, 0.0468], ["Si", 0.5006, 0.3322, 0.0455], ["Si", 0.6666, 0.665, 0.0468], ["Si", 0.8339, 0.0005, 0.0472], ["Si", 0.6667, 0.1672, 0.0455], ["Si", 0.8339, 0.5009, 0.0454], ["Si", 0.0003, 0.8326, 0.0455], ["Si", 0.9989, 0.334, 0.0475], ["C", 0.1667, 0.5, 0.058], ["C", 0.3333, 0.8333, 0.058], ["C", 0.1667, 1.0, 0.058], ["C", 0.3333, 0.3333, 0.058], ["C", 0.5, 0.6667, 0.058], ["C", 0.5, 0.1667, 0.058], ["C", 0.6667, 0.5, 0.058], ["C", 0.8333, 0.8333, 0.058], ["C", 0.6667, 1.0, 0.058], ["C", 0.8333, 0.3333, 0.058], ["C", 0.0, 0.6667, 0.058], ["C", 0.0, 0.1667, 0.058], ["Si", 0.1667, 0.5, 0.093], ["Si", 0.3333, 0.8333, 0.093], ["Si", 0.1667, 1.0, 0.093], ["Si", 0.3333, 0.3333, 0.093], ["Si", 0.5, 0.6667, 0.093], ["Si", 0.5, 0.1667, 0.093], ["Si", 0.6667, 0.5, 0.093], ["Si", 0.8333, 0.8333, 0.093], ["Si", 0.6667, 1.0, 0.093], ["Si", 0.8333, 0.3333, 0.093], ["Si", 0.0, 0.6667, 0.093], ["Si", 0.0, 0.1667, 0.093], ["C", 0.1667, 0.6667, 0.1047], ["C", 0.3333, 0.0, 0.1047], ["C", 0.1667, 0.1667, 0.1047], ["C", 0.3333, 0.5, 0.1047], ["C", 0.5, 0.8333, 0.1047], ["C", 0.5, 0.3333, 0.1047], ["C", 0.6667, 0.6667, 0.1047], ["C", 0.8333, 0.0, 0.1047], ["C", 0.6667, 0.1667, 0.1047], ["C", 0.8333, 0.5, 0.1047], ["C", 0.0, 0.8333, 0.1047], ["C", 0.0, 0.3333, 0.1047], ["Si", 0.1667, 0.6667, 0.1395], ["Si", 0.3333, 0.0, 0.1395], ["Si", 0.1667, 0.1667, 0.1395], ["Si", 0.3333, 0.5, 0.1395], ["Si", 0.5, 0.8333, 0.1395], ["Si", 0.5, 0.3333, 0.1395], ["Si", 0.6667, 0.6667, 0.1395], ["Si", 0.8333, 0.0, 0.1395], ["Si", 0.6667, 0.1667, 0.1395], ["Si", 0.8333, 0.5, 0.1395], ["Si", 0.0, 0.8333, 0.1395], ["Si", 0.0, 0.3333, 0.1395], ["C", 1.0, 0.5, 0.1511], ["C", 0.1667, 0.8333, 0.1511], ["C", 0.0, 0.0, 0.1511], ["C", 0.1667, 0.3333, 0.1511], ["C", 0.3333, 0.6667, 0.1511], ["C", 0.3333, 0.1667, 0.1511], ["C", 0.5, 0.5, 0.1511], ["C", 0.6667, 0.8333, 0.1511], ["C", 0.5, 1.0, 0.1511], ["C", 0.6667, 0.3333, 0.1511], ["C", 0.8333, 0.6667, 0.1511], ["C", 0.8333, 0.1667, 0.1511], ["Si", 1.0, 0.5, 0.186], ["Si", 0.1667, 0.8333, 0.186], ["Si", 0.0, 0.0, 0.186], ["Si", 0.1667, 0.3333, 0.186], ["Si", 0.3333, 0.6667, 0.186], ["Si", 0.3333, 0.1667, 0.186], ["Si", 0.5, 0.5, 0.186], ["Si", 0.6667, 0.8333, 0.186], ["Si", 0.5, 1.0, 0.186], ["Si", 0.6667, 0.3333, 0.186], ["Si", 0.8333, 0.6667, 0.186], ["Si", 0.8333, 0.1667, 0.186], ["C", 0.1667, 0.6667, 0.1977], ["C", 0.3333, 0.0, 0.1977], ["C", 0.1667, 0.1667, 0.1977], ["C", 0.3333, 0.5, 0.1977], ["C", 0.5, 0.8333, 0.1977], ["C", 0.5, 0.3333, 0.1977], ["C", 0.6667, 0.6667, 0.1977], ["C", 0.8333, 0.0, 0.1977], ["C", 0.6667, 0.1667, 0.1977], ["C", 0.8333, 0.5, 0.1977], ["C", 0.0, 0.8333, 0.1977], ["C", 0.0, 0.3333, 0.1977], ["H", 0.1667, 0.6667, 0.2175], ["H", 0.3333, 0.0, 0.2175], ["H", 0.1667, 0.1667, 0.2175], ["H", 0.3333, 0.5, 0.2175], ["H", 0.5, 0.8333, 0.2175], ["H", 0.5, 0.3333, 0.2175], ["H", 0.6667, 0.6667, 0.2175], ["H", 0.8333, 0.0, 0.2175], ["H", 0.6667, 0.1667, 0.2175], ["H", 0.8333, 0.5, 0.2175], ["H", 0.0, 0.8333, 0.2175], ["H", 0.0, 0.3333, 0.2175], ["O", 0.293, 0.6112, 0.6123], ["Ba", 0.011, 0.3195, 0.5724], ["Ba", 0.5101, 0.2756, 0.6918], ["Ba", 0.3773, 0.3189, 0.634], ["O", 0.8511, 0.2606, 0.8515], ["O", 0.7109, 0.7725, 0.7021], ["Ba", 0.6158, 0.7388, 0.9496], ["O", 0.5547, 0.8779, 0.6502], ["Ba", 0.4856, 0.6232, 0.7333], ["O", 0.524, 0.9902, 0.9684], ["O", 0.6742, 0.9981, 0.7514], ["O", 0.2116, 0.3633, 0.6631], ["O", 0.6612, 0.3642, 0.5369], ["O", 0.6775, 0.334, 0.9674], ["Ba", 0.7278, 0.157, 0.9352], ["Ba", 0.624, 0.7313, 0.8805], ["Ba", 0.8221, 0.1468, 0.8087], ["O", 0.5543, 0.463, 0.5972], ["Ba", 0.7416, 0.1328, 0.6251], ["O", 0.6179, 0.9252, 0.8283], ["O", 0.1092, 0.7844, 0.9123], ["Ba", 0.868, 0.5729, 0.568], ["Ba", 0.8637, 0.9157, 0.7488], ["Ba", 0.909, 0.4099, 0.682], ["O", 0.9264, 0.1377, 0.658], ["Ba", 0.0487, 0.4307, 0.8747], ["O", 0.5762, 0.529, 0.6655], ["O", 0.0125, 0.5052, 0.539], ["Ba", 0.2925, 0.7495, 0.5683], ["Al", 0.7336, 0.6436, 0.6843], ["O", 0.3902, 0.7979, 0.7084], ["O", 0.1607, 0.8279, 0.9676], ["Al", 0.1324, 0.5893, 0.6258], ["O", 0.3431, 0.6613, 0.9684], ["Al", 0.0702, 0.286, 0.6415], ["Ba", 0.0987, 0.3953, 0.7574], ["O", 0.8125, 0.6731, 0.9685], ["Ba", 0.735, 0.4758, 0.7508], ["O", 0.1766, 0.6782, 0.6553], ["Ba", 0.2659, 0.165, 0.7601], ["O", 0.6744, 0.667, 0.7677], ["Ba", 0.7147, 0.8978, 0.5558], ["Ba", 0.399, 0.9052, 0.7474], ["O", 0.8882, 0.2325, 0.7196], ["O", 0.9779, 0.0042, 0.5362], ["Ba", 0.3611, 0.9155, 0.6335], ["O", 0.8451, 0.8855, 0.5935], ["Ba", 0.5269, 0.7171, 0.7999], ["Ba", 0.672, 0.9845, 0.6912], ["O", 0.0042, 0.405, 0.6337], ["O", 0.0205, 0.4922, 0.9707], ["Al", 0.7476, 0.1831, 0.7429], ["Ba", 0.5044, 0.3364, 0.9356], ["O", 0.5316, 0.9329, 0.5929], ["O", 0.9819, 0.9971, 0.9692], ["Ba", 0.1487, 0.3792, 0.9516], ["O", 0.3404, 0.1748, 0.5384], ["O", 0.3987, 0.6608, 0.5357], ["O", 0.6254, 0.9068, 0.9056], ["Ba", 0.9817, 0.9428, 0.6355], ["O", 0.4933, 0.9692, 0.5364], ["O", 0.5022, 0.1285, 0.9096], ["Ba", 0.1374, 0.8329, 0.69], ["O", 0.7556, 0.521, 0.7048], ["O", 0.2552, 0.0559, 0.6607], ["O", 0.7829, 0.6826, 0.5355], ["O", 0.3407, 0.6613, 0.7679], ["O", 0.8751, 0.1815, 0.9709], ["O", 0.8192, 0.1587, 0.5384], ["Ba", 0.1274, 0.9913, 0.9363], ["O", 0.0459, 0.1564, 0.7756], ["Ba", 0.3808, 0.632, 0.6726], ["O", 0.1173, 0.2173, 0.6154], ["Ba", 0.6072, 0.0747, 0.8708], ["O", 0.9991, 0.3609, 0.9153], ["Ba", 0.1032, 0.1778, 0.6985], ["O", 0.5984, 0.2005, 0.7314], ["O", 0.4797, 0.4934, 0.9697], ["O", 0.674, 0.2696, 0.658], ["Ba", 0.7736, 0.5004, 0.6287], ["Ba", 0.1148, 0.0029, 0.569], ["O", 0.8276, 0.3094, 0.7677], ["Ba", 0.3561, 0.8564, 0.9314], ["O", 0.1504, 0.8346, 0.5389], ["Ba", 0.565, 0.1653, 0.568], ["O", 0.2932, 0.3507, 0.7302], ["O", 0.8866, 0.7199, 0.6645], ["O", 0.0671, 0.6777, 0.6057], ["O", 0.7892, 0.3269, 0.5914], ["Ba", 0.9326, 0.5843, 0.9382], ["O", 0.1332, 0.9859, 0.7287], ["Ba", 0.57, 0.7279, 0.6144], ["Ba", 0.4624, 0.4486, 0.5546], ["O", 0.3166, 0.1698, 0.9679], ["O", 0.1884, 0.3418, 0.5377], ["O", 0.5279, 0.5713, 0.9129]]}, "definitions": "The barrier for holes is the channel's valence edge less the insulator's, and that for electrons is the insulator's conduction edge less the channel's. By our own rule, the glass's valence edge passes over one filled level for every 20 anions, which in oxides usually puts it 0.2 to 0.7 eV under the highest, and with nitrogen can put it further. Its conduction edge passes over up to as many empty levels that are spread over fewer than ten atoms.", "run_times": ["r²SCAN and HSE06 on the channel's crystal (8 atoms): 8 s on 16 vCPUs (Intel Xeon).", "melt, quench and vibrations of the glass with PET-MAD, 6 runs (90 atoms): 2,175 to 2,946 s each on 4 vCPUs (AMD EPYC).", "r²SCAN relaxation of the glass in the DFT code, 6 runs (90 atoms): 245 to 1,020 s each on 16 vCPUs (AMD EPYC, Intel Xeon).", "levels of the glass in the DFT code, once with HSE06 and twice with dielectric-dependent PBE0, 6 runs (90 atoms): 290 to 783 s each on 16 vCPUs (AMD EPYC, Intel Xeon).", "melt and quench of the insulator on the channel with PET-MAD, 10 runs (264 atoms): 1,151 to 4,107 s each on 16 vCPUs (AMD EPYC).", "r²SCAN relaxation of the stack in the DFT code, 10 runs (360 atoms): 385 to 1,014 s each on 16 vCPUs (AMD EPYC, Intel Xeon)."]}